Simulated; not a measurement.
{"formula": "TlCu6O8Br", "space_group": "Fm-3m", "property": "electric field gradients and quadrupole couplings", "method": {"name": "r²SCAN", "program": "dft", "known_error": "In our tests on 74 crystals, none a known magnet or with a U, 83 quadrupole couplings lay typically 10% from the measured ones, but small ones can be far off, and in four salts with nearly degenerate d orbitals Fe's Mössbauer splittings were mostly 1.6 to 3 times too large."}, "notes": ["The gradients are for atoms at rest. Vzz is the tensor's principal value of largest size. A coupling is the size of eQVzz/h, for the isotope's tabulated quadrupole moment Q (Stone, IAEA, INDC(NDS)-0833, 2021).", "Spin–orbit coupling is left out, which can move the gradients at and beside Tl. In our tests it moved some heavy elements' by next to nothing, and Bi's in Bi₂Se₃ by over half.", "We haven't compared a gradient at Tl with measurement, so the known error doesn't cover it.", "The remaining notes are on the crystal's structure and ground state.", "Without a U, r²SCAN can turn an insulating oxide or halide with moments into a metal.", "r²SCAN can give a metal moments that are too large, or that the real one lacks, and can choose the wrong order."], "caution": "Some of these results are doubtful; see the notes after them.", "structure": {"cell": {"a": 9.191}, "sites": [["Tl", "4a", 0, 0, 0], ["Cu", "24d", 0, 0.25, 0.25], ["Br", "4b", 0.5, 0.5, 0.5], ["O", "32f", 0.1453, 0.1453, 0.1453]], "relaxed_in": "r²SCAN", "starting_structure": "a guess, made by putting other elements into a structure that a learned potential had relaxed, and scaling its cell"}, "values": {"sites": {"Tl": {"Vzz_1e21_V_per_m2": 3.05, "asymmetry": 0.14}, "Cu": {"Vzz_1e21_V_per_m2": -6.9, "asymmetry": 0.2, "Vzz_axis": "along ⟨110⟩", "isotope": "63Cu", "quadrupole_coupling_size_MHz": 36.7, "highest_NQR_line_MHz": 18.5}, "Br": {"Vzz_1e21_V_per_m2": 1.08, "asymmetry": 0.93, "isotope": "79Br", "quadrupole_coupling_size_MHz": 8.07, "highest_NQR_line_MHz": 4.57}, "O": {"Vzz_1e21_V_per_m2": -8.49, "asymmetry": 0.07, "isotope": "17O", "quadrupole_coupling_size_MHz": 5.25, "highest_NQR_line_MHz": 1.57}}}, "ground_state": {"method": "r²SCAN", "program": "dft", "energy_above_hull_meV_per_atom": 0, "magnetic_order": "ferrimagnetic", "kind_of_order_is_decided_in_this_method": false}, "notes_on_the_results": {"notes": ["By Löwdin's projections, Cu's d orbitals hold 9.25 electrons, and dxy + dx²−y² − (dxz + dyz)/2 − dz² is −0.57, with z along the axis of Vzz. These counts move charge from anions to cations, so they compare only between sites with like neighbours, and to about 0.03 electron. A positive imbalance makes Vzz more positive, but uneven p orbitals, which aren't counted, often outweigh it.", "At Tl, Br and O, a coarser mesh of k-points may change the gradient by up to a quarter, or by 0.04 × 10²¹ V/m² where it is small.", "The gradients are those of the magnetic state, whose order, uneven filling of the orbitals or slight distortion can give a site a gradient or an asymmetry that the structure's symmetry forbids. Where it makes a site's atoms differ, the largest is given. Vzz runs from −6.90 to −3.91 at Cu and from −8.49 to −8.10 at O. An NQR line leaves out the hyperfine field of that order, which would split it.", "Where the asymmetry is near 1, Vzz's sign and axis say little.", "The remaining notes are on the crystal's structure and ground state.", "The magnetic order is undecided, since the lowest states are too close to rank with confidence.", "In its magnetic order, a distortion strains the crystal by up to 0.4% and shifts atoms by up to 0.03 Å, which is averaged out in the structure that is given."]}, "run_times": {"this_property": ["r²SCAN single point with electric field gradients, 2 runs (16 atoms, spin-polarised): 95 s (8×8×8 k-mesh) and 1.8 min (10×10×10 k-mesh) on 16 vCPUs (Intel Xeon).", "r²SCAN single point (16 atoms, 8×8×8 k-mesh, spin-polarised): 1.7 min on 16 vCPUs (Intel Xeon).", "Together these used 81 vCPU-minutes."]}}